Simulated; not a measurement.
{"formula": "Y6PS5", "space_group": "C2/m", "property": "electric field gradients and quadrupole couplings", "method": {"name": "r²SCAN", "program": "dft", "known_error": "In our tests on 74 crystals, 83 quadrupole couplings of various elements lay typically 10% from the measured ones, and within 25% four times in five, though small ones can be far off."}, "notes": ["The gradients are for atoms at rest. Vzz is the tensor's principal value of largest size. A coupling is the size of eQVzz/h, for the isotope's tabulated quadrupole moment Q (Stone, IAEA, INDC(NDS)-0833, 2021). A site's number counts its element's sites in the structure's order."], "caution": "Some of these results are doubtful; see the notes after them.", "values": {"sites": {"Y1": {"Vzz_1e21_V_per_m2": -3.34, "asymmetry": 0.01}, "Y2": {"Vzz_1e21_V_per_m2": -3.27, "asymmetry": 0.02}, "P": {"Vzz_1e21_V_per_m2": null}, "S1": {"Vzz_1e21_V_per_m2": 0.93, "asymmetry": 0.83, "Vzz_axis": "towards a neighbouring Y", "isotope": "33S", "quadrupole_coupling_size_MHz": 1.56, "highest_NQR_line_MHz": 0.863}, "S2": {"Vzz_1e21_V_per_m2": 0.42, "asymmetry": 0.46, "Vzz_axis": "at 53° to its shortest bond (to Y)", "isotope": "33S", "quadrupole_coupling_size_MHz": 0.709, "highest_NQR_line_MHz": 0.367}, "S3": {"Vzz_1e21_V_per_m2": -0.62, "asymmetry": 0.07, "Vzz_axis": "at 19° to its shortest bond (to Y)", "isotope": "33S", "quadrupole_coupling_size_MHz": 1.04, "highest_NQR_line_MHz": 0.52}}}, "structure": {"cell": {"a": 6.798, "b": 11.799, "c": 6.808, "beta": 109.47}, "sites": [["Y", "4i", 0.246, 0, 0.7561], ["Y", "8j", 0.2452, 0.1629, 0.2447], ["P", "2a", 0, 0, 0], ["S", "2d", 0, 0.5, 0.5], ["S", "4g", 0, 0.3331, 0], ["S", "4h", 0, 0.1681, 0.5]], "relaxed_in": "r²SCAN", "starting_structure": "a calculated one from the Alexandria database"}, "ground_state": {"method": "r²SCAN", "program": "dft", "energy_above_hull_meV_per_atom": 0, "magnetic_order": "none"}, "notes_on_the_results": {"notes": ["In 10²¹ V/m², Vzz comes out as +0.09 (asymmetry 0.09) at P. That isn't given as a value, since it changes much with the k-points.", "At S2, a coarser mesh of k-points changes the gradient by 7%.", "At S3, a coarser mesh of k-points changes the gradient by 8%.", "By Löwdin's projections, S1's p orbital along the axis of Vzz holds 1.58 electrons, and the two across it 1.59 each on average; S2's p orbital along the axis of Vzz holds 1.58 electrons, and the two across it 1.58 each on average; S3's p orbital along the axis of Vzz holds 1.59 electrons, and the two across it 1.59 each on average. These counts move charge from anions to cations, so they compare only between sites with like neighbours, and to about 0.03 electron. In our tests an imbalance of under 0.2 electron followed the gradient poorly.", "At Y1 and Y2, a coarser mesh of k-points may change the gradient by up to a quarter, or by 0.04 × 10²¹ V/m² where it is small.", "Where the asymmetry is near 1, Vzz's sign and axis say little."]}, "run_times": {"this_property": ["r²SCAN single point with electric field gradients, 2 runs (12 atoms): 12 s (360 k-points) and 17 s (768 k-points) on 16 vCPUs (AMD EPYC).", "r²SCAN single point (12 atoms, 360 k-points): 14 s on 16 vCPUs (AMD EPYC).", "Together these used 11 vCPU-minutes."]}}